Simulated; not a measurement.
{"formula": "ZnInMoO4", "space_group": "Imma", "property": "magnetic ground state among collinear orders", "method": {"name": "r²SCAN+U (U = 2.7 eV on Mo)", "program": "dft", "known_error": "On oxides and halides with a U in our tests, it told rightly whether a magnet has a net moment or is an antiferromagnet in 158 of 184, missed measured ordered moments by 0.3 μB on average, and gave an order to 10 of 11 that really have none. Its competing phases and elements may have used one too. Put on one zero, their energies agreed within 0.13 meV per atom in nine of ten, but about one magnetic run in fifty ended in another state."}, "notes": ["The moments are spins alone, and a site's is that within a sphere whose radius is about 0.4 of its atom's shortest bond. That holds only a third to three quarters of a 4d or 5d ion's spin.", "The gap in r²SCAN+U may be too narrow, but a U on Mo or W can also open a gap in a crystal that is really a metal."], "caution": "Some of these results are doubtful; see the notes after them.", "structure": {"cell": {"a": 6.348, "b": 6.091, "c": 8.958}, "sites": [["Zn", "4e", 0, 0.25, 0.6232], ["In", "4c", 0.25, 0.25, 0.25], ["Mo", "4a", 0, 0, 0], ["O", "8h", 0, 0.0087, 0.2392], ["O", "8i", 0.2399, 0.25, 0.006]], "relaxed_in": "r²SCAN+U (U = 2.7 eV on Mo)", "starting_structure": "a calculated one from the Alexandria database"}, "values": {"magnetic_order": "antiferromagnetic", "kind_of_order_is_decided_in_this_method": true, "net_moment_μB_per_formula_unit": 0.0, "site_moments_μB": {"Mo": [1.76, -1.76]}, "list_of_orders": [{"order": "the ground state's order (spins opposed in all of the Mo–Mo pairs at 3.15 Å, half at 5.43 Å and half at 6.28 Å)", "energy_meV_per_magnetic_atom": -85}, {"order": "spins opposed in all of the Mo–Mo pairs at 3.15 Å, none at 5.43 Å and 2/3 at 6.28 Å", "energy_meV_per_magnetic_atom": -84}, {"order": "spins opposed in all of the Mo–Mo pairs at 3.15 Å, all at 5.43 Å and none at 6.28 Å", "energy_meV_per_magnetic_atom": -83}, {"order": "spins opposed in half of the Mo–Mo pairs at 3.15 Å, half at 5.43 Å and 2/3 at 6.28 Å", "energy_meV_per_magnetic_atom": -44}, {"order": "parallel spins", "energy_meV_per_magnetic_atom": 0}]}, "ground_state": {"method": "r²SCAN+U", "program": "dft", "energy_above_hull_meV_per_atom": 26}, "notes_on_the_results": {"notes": ["By their coarse meshes of k-points, the list's energies can be several meV off.", "Spins are opposed in all of the Mo–Mo pairs at 3.05 Å.", "This is the lowest state found from 11 collinear starts. The list's distances and energies, per Mo, are from rougher runs with fewer k-points, on the structure relaxed from parallel spins. With the two compared states relaxed and with the full k-points, this state lies 125 meV per Mo below parallel spins. The list leaves out further states, from −44 up.", "A U works against bonds between atoms of Mo or W, and favours moments in their place. In our tests the U stretched the Mo–Mo pairs of four halides 0.6 to 0.7 Å beyond their measured lengths, which r²SCAN alone missed by 0.2 to 0.3. It stretched two other crystals' by 0.2, and left several as they were. In this crystal, atoms of Mo or W have moments, and their polyhedra share edges or faces. Not all such neighbours really bond. But if these do, their moments, their couplings and the gap may be false, and a form with shorter bonds may be more stable. An oxide may also seem much more stable than it is: of 36 with such moments, the U lowered the energy above the hull in 28, and by over 100 meV per atom in 11."]}}